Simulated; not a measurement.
{"formula": "Ca3AlN3", "space_group": "P2_1/c", "property": "point defect", "of": {"defect": "La on Ca's site", "site": ["Ca", "4e", 0.076, 0.1419, 0.1495]}, "method": {"name": "HSE06 supercell at one k-point, with the atoms held where r²SCAN left them after a search in PBEsol, and corrected for its size", "program": "VASP 6.6.1, with our DFT code for the band gap and the permittivities, and pydefect 0.10.1 for the correction"}, "notes": ["VASP then ran HSE06 on four of the defect's structures and on the perfect cell, with the atoms held. Those are the states that were stable in r²SCAN or might become so, with any other spin that lay lowest in PBEsol but that neither of the two could hold, and the hybrid hasn't tested any other charge. The valence-band top is the perfect cell's highest level, moved by r²SCAN's step from its k-point to the true top, and the gap of 3.6 eV is HSE06's by our DFT code.", "Where La has a partly filled d or f shell, its levels are less sure, since its structures and spins come from semilocal functionals, and a hybrid too can misplace such a shell.", "Only the nearest neighbours are listed, so longer bonds may be left out.", "The remaining notes are on the crystal's structure and ground state.", "The gap in r²SCAN is typically 20 to 30% too narrow, by our tests."], "caution": "Some of these results are doubtful; see the notes after them.", "structure": {"cell": {"a": 6.854, "b": 6.099, "c": 9.761, "beta": 93.83}, "sites": [["Ca", "4e", 0.076, 0.1419, 0.1495], ["Ca", "4e", 0.3529, 0.7175, 0.8047], ["Ca", "4e", 0.3729, 0.2069, 0.9238], ["Al", "4e", 0.1601, 0.5904, 0.0601], ["N", "4e", 0.1033, 0.0389, 0.3823], ["N", "4e", 0.2585, 0.6242, 0.5288], ["N", "4e", 0.3397, 0.0685, 0.6762]], "relaxed_in": "r²SCAN", "starting_structure": "a calculated one from the Materials Project"}, "values": {"host_band_gap_eV": 3.64, "stable_charges": null, "transition_levels": [{"charges": "+1/0", "above_valence_band_eV": null, "below_conduction_band_eV": null}]}, "ground_state": {"method": "r²SCAN", "program": "our DFT code", "energy_above_hull_meV_per_atom": 0, "magnetic_order": "none"}, "notes_on_the_results": {"notes": ["Charges from +1 to −1 were calculated, in a supercell of 112 atoms whose images lie 12.2 Å apart. There, at one mean-value k-point, away from Γ, VASP relaxed 13 defect structures with PBEsol, and then, with r²SCAN, the best at each charge that the defect held. A relaxation stops, often at its first step in the second functional, once it is predicted to gain under 4 meV more in the first or 8 meV in the second, and that gain is counted. One that runs out of steps may have up to 50 meV left. The size correction (after Kumagai and Oba) uses a static permittivity of 15 to 22 by axis. Of three sites it is on the one that is lowest at a charge of +1, by 0.18 and 0.34 eV in PBEsol. Its other charges were started only there, and on another site its levels may differ.", "The study in r²SCAN has these doubts. At a charge of 0 the electron settles on La, whose empty 4f levels r²SCAN puts too low, so that charge's energy and levels aren't settled. The hybrid ran only on its structures, so a level beside a charge of 0 isn't settled here either.", "As the Fermi level rises through the gap, the defect's charge seems to go from +1 to 0. (+1/0) isn't settled: at a charge of 0, the study in r²SCAN, with self-interaction taken out, traps its electron, and the hybrid binds it less than that study does, and by under 0.6 eV if at all, on a structure from that study. Whatever that state's energy, the charges +1 and −1 cross 3.63 eV above the valence-band top and 0.01 eV below the conduction-band bottom, so the donor level is at least that deep. It isn't known whether the defect can turn negative.", "Counting from the valence-band top, the study from r²SCAN's energies, in the same gap, has (+1/0) at 3.17 eV. That study's energy at a charge of 0 isn't plain r²SCAN's, whose self-interaction tends to spread a carrier. The trapped electron's energy is taken from its orbital, as calculated in the same structure without that carrier. Not all of that study's levels are settled.", "At a charge of +1, it has 5 N at 2.36 to 2.80 Å, where Ca had 5 N at 2.35 to 2.79 Å.", "With self-interaction taken out, the study in r²SCAN traps an electron 0.47 eV from the conduction-band bottom, at a charge of 0. Methods can differ by half an eV or more on such a carrier, even on one structure.", "These further numbers aren't settled. A state at a charge of 0 isn't counted, since a carrier is bound less than in r²SCAN with its self-interaction taken out. If it is counted, then by HSE06's own states, at +1, 0 and −1, (+1/0) lies 0.17 eV below the conduction-band bottom.", "No starting structure put a second electron into the first one's distortion, so a state with two may lie lower than any here, which would deepen its level or add one.", "HSE06 often makes so wide a gap too narrow, by a few tenths of an eV or, in the widest, by over 2 eV, so levels may lie further from one edge or both than is given, and one just inside the true gap may be missed."], "on_the_method": {"known_error": "Twenty donors' levels were 0.13 eV from measured ones on average, but the eight deeper than 0.1 eV were 0.3 off and the worst 1.2."}}, "run_times": {"this_property": ["Our DFT code, r²SCAN single point (28 atoms, 24 k-points): 16 s on 4 vCPUs (AMD EPYC).", "Our DFT code, HSE06 single point with band energies (28 atoms, 18 k-points, bands at 6 k-points): 2.1 min on 16 vCPUs (AMD EPYC).", "Our DFT code, r²SCAN single point with band energies (28 atoms, 48 k-points, bands at 4 k-points): 11 s on 16 vCPUs (AMD EPYC).", "Our DFT code, r²SCAN DFPT Γ-point phonons, permittivity and Born charges with their ground state (28 atoms, 24 k-points, further k-points of its own for the field's response): 81 s on 16 vCPUs (AMD EPYC).", "pydefect, finite-size charge corrections, 22 runs: 2 to 5 s each on 4 vCPUs, summing to 65 s.", "Its runs, timed or not, include those on the perfect crystal, and the semilocal search for the defect's structures."]}}